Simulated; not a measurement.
{"formula": "Mg3GeN", "space_group": "Pm-3m", "property": "electron–phonon coupling and superconductivity", "method": {"name": "An attempt at harmonic phonons and their coupling to the electrons by linear response in r²SCAN, without spin–orbit coupling, and then at the isotropic Eliashberg equations, with an assumed μ* of 0.13, the conventional value (arXiv:cond-mat/9604124), which we take at the phonons' root mean square energy", "program": "dft", "known_error": "In our tests on 39 superconductors it gave 0.3 to 5.5 times the measured transition temperature, and typically 1.3 times, on 20 its λ was typically 1.5 times the value inferred from experiment, and a few metals that hardly superconduct, or don't, got transitions of up to 12 K."}, "notes": ["The DFT code relaxed the crystal again in r²SCAN, where its volume is the same. Linear response gave its harmonic phonons and their coupling to the electrons, on a mesh that stands for a supercell 13 Å wide. The electrons' smearing of 0.4 eV, with which the phonons were calculated, can hide a weak charge-density wave. For the sums over the Fermi surface, the phonons and their coupling were interpolated onto a much denser mesh."], "caution": "Some of these results are doubtful; see the notes after them.", "structure": {"cell": {"a": 4.238}, "sites": [["Mg", "3c", 0, 0.5, 0.5], ["Ge", "1a", 0, 0, 0], ["N", "1b", 0.5, 0.5, 0.5]], "relaxed_in": "r²SCAN", "starting_structure": "a calculated one from the Open Quantum Materials Database"}, "values": {"electron_phonon_coupling_lambda": null, "superconducting_temperature_K": null}, "ground_state": {"method": "r²SCAN", "program": "dft", "energy_above_hull_meV_per_atom": 100, "magnetic_order": "ferromagnetic", "kind_of_order_is_decided_in_this_method": false}, "notes_on_the_results": {"notes": ["No value is given. The ground state has moments, which a run in PBEsol didn't keep, and this calculation is of the crystal without them.", "The run's numbers follow all the same. They may be far off.", "Coupling: λ = 0.56, with 0.68 states per eV per atom at r²SCAN's Fermi level. The density of states is averaged over much less than 0.1 eV, and a mean over that range differs from it. The phonons that couple have a logarithmic mean of 22.7 meV and a root mean square of 30.9 meV, so λ⟨ω²⟩ = 536 meV². That product goes inversely as the mass of the atoms that move, so it weighs light atoms most, and compares the strength of scattering only between crystals of like masses. The highest phonon is 65.7 meV.", "Phonons under 22.3 meV give half of λ. By wavevector, the 42% of the zone that couples most strongly gives half. The three lowest of the 15 branches give 30%. By the atoms that move, Mg gives 0.34, Ge gives 0.15 and N gives 0.07.", "Transition: the isotropic Eliashberg equations give 2.8 K with an assumed repulsion of μ* = 0.13 at the phonons' root mean square energy, 4.3 K with 0.10 and 1.6 K with 0.16. McMillan's formula gives 3.3 K, and Allen and Dynes's 3.3 K.", "The anisotropic equations, which let the gap vary over the Fermi surface as it can in a clean crystal, and follow the density of states away from the Fermi level, give 3.4 K. At a quarter of that temperature, the middle 90% of the states at the Fermi level have gaps of 0.45 to 0.63 meV, a spread of 36% of their mean.", "The coupling makes the electrons 1 + λ = 1.56 times as heavy, and with that their heat capacity over the temperature is γ = 12.55 mJ/(mol K²) per formula unit. The bands alone give a plasma energy of E = 4.3 eV and a Fermi speed of v = 0.40 × 10⁶ m/s, in the mean over directions. Without defects, the London penetration depth is then ħc√(1 + λ)/E = 58 nm. Mitrović's fit gives a superconducting gap of Δ = 0.426 meV for the isotropic transition, and so a coherence length of ħv/(πΔ(1 + λ)) = 125 nm.", "With an eighth of the points on the mesh for the Fermi surface, λ comes out within 1%, and the transition within 0.1 K. The full mesh's density of states is within 3% of the converged one. The phonons' own mesh wasn't refined. The phonons were calculated directly at none of the wavevectors that would double the primitive cell, so an instability there could be missed.", "The Fermi level lies on a narrow peak, where the density of states is 39% above its mean over about 0.2 eV either way. The smeared phonons don't feel that peak, and scattering would wash it out, so λ may be too high.", "The remaining notes are on the crystal's structure and ground state.", "The magnetic order is undecided, since the lowest states are too close to rank with confidence. DFT often gives a metal weak moments that the real one lacks, so this one's may not be real."]}, "run_times": {"this_property": ["r²SCAN single point, 2 runs (5 atoms): 2 s (108 k-points) and 4 s (1,372 k-points) on 4 vCPUs (AMD EPYC).", "r²SCAN relaxation (5 atoms, 500 k-points, 4 steps): 4 s on 4 vCPUs (AMD EPYC).", "r²SCAN DFPT electron–phonon coupling with its ground state, Boltzmann resistivity and Eliashberg equations (5 atoms, 9×9×9 k-mesh, 3×3×3 q-mesh, 24×24×24 fine k- and q-mesh): 3.5 min on 16 vCPUs (Intel Xeon).", "Together these used 57 vCPU-minutes."]}}